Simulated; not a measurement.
{"formula": "Ag2HgSnTe3S", "space_group": "Cm", "property": "point defect", "of": {"defect": "interstitial H"}, "method": {"name": "r²SCAN+rVV10 supercell at one k-point, searched from several starting structures in PBEsol, corrected for its size, and set against HSE06's band edges", "program": "VASP 6.6.1, with our DFT code for the band edges and the permittivity, and pydefect 0.10.1 for the correction", "known_error": "Hydrogen's levels were 0.07 eV from measured ones on average in eight semiconductors; formation energies were 0.5 eV off for Schottky and Frenkel pairs, nearly all in halides, and a like calculation of neutral oxygen vacancies was 0.8 eV off."}, "notes": ["Charges from +1 to −1 were calculated, in a supercell of 48 atoms whose images lie 11.8 Å apart. There, at one mean-value k-point, away from Γ, VASP relaxed twelve defect structures with PBEsol, and then, with r²SCAN+rVV10, the best at each charge that the defect held. A relaxation stops, often at its first step in the second functional, once it is predicted to gain under 4 meV more in the first or 8 meV in the second, and that gain is counted. One that runs out of steps may have up to 50 meV left. The size correction (after Kumagai and Oba) uses a static permittivity of 12.9 to 16.4 by axis, from our DFT code's perturbation theory with r²SCAN. That functional gives this crystal a direct gap of only 0.28 eV, so the permittivity is a rough one, from a coarse k-mesh that avoids the points of high symmetry.", "H₂ is taken as no richer than at 1000 K and 1 bar, and all else is at 0 K. Steam and hydrogen's other gaseous compounds are counted only as solids at 0 K, so in a crystal that hydrogen reduces easily the true formation energy is higher.", "Only its likeliest places were calculated, so a lower one may have been missed. Only the nearest neighbours are listed, so longer bonds may be left out.", "The remaining notes are on the crystal's structure and ground state.", "The ground state's two gaps alone don't show whether spin–orbit coupling has inverted the bands.", "r²SCAN+rVV10 puts Cu's and Ag's filled d levels too high, so such a compound's gap is typically 0.6 to 1.1 eV too narrow, and can close."], "values": {"host_band_gap_eV": 0.55, "stable_charges": [1, 0], "transition_levels": [{"charges": "+1/0", "above_valence_band_eV": 0.55, "below_conduction_band_eV": 0.01, "kind": "shallow donor"}], "formation_energy_with_fermi_level_at_valence_band_top_eV": {"+1": 0.75, "0": 1.29, "-1": 2.36}, "formation_energy_with_fermi_level_in_mid_gap_eV": 1.03, "growth_for_these_energies": {"favours_the_defect": "most", "chemical_potentials_from_elements_at_0_K_eV": {"H": -0.71}, "in_equilibrium_with": ["H₂ gas at 1000 K and 1 bar"]}}, "structure": {"cell": {"a": 8.739, "b": 8.94, "c": 7.628, "beta": 124.69}, "sites": [["Ag", "4b", 0, 0.219, 0], ["Hg", "2a", 0.5279, 0, 0.4713], ["Sn", "2a", 0.0243, 0, 0.4622], ["Te", "2a", 0.6351, 0, 0.1879], ["Te", "4b", 0.1214, 0.2446, 0.7298], ["S", "2a", 0.1451, 0, 0.2423]], "relaxed_in": "r²SCAN+rVV10", "starting_structure": "a calculated one from the Open Quantum Materials Database"}, "ground_state": {"method": "r²SCAN+rVV10", "program": "our DFT code", "energy_above_hull_meV_per_atom": 46, "magnetic_order": "none"}, "notes_on_the_results": {"notes": ["Aligned by the mean electrostatic potential, HSE06's valence-band top lies 0.27 eV below r²SCAN+rVV10's, and its conduction-band bottom 0.07 eV above r²SCAN+rVV10's, whose gap is 0.21 eV with the supercell's settings. These values leave out spin–orbit coupling, which narrows the ground state's gap by 0.10 eV. Unless it is said below, a deep level stays put while those edges move, so its depth changes by that edge's shift.", "The level (+1/0) is shallow: no deeper state of its electron was found by a search that began in PBEsol, and a hydrogen-like model with a calculated band mass of 0.12 free-electron masses binds it by under 0.01 eV. No negative state was found to be stable in the gap (though the crossing (+1/−1) lies only 0.25 eV inside the conduction band).", "At a charge of +1, it has 1 S at 1.38 Å, and one Hg atom has moved 0.8 Å away from it.", "At a charge of −1 it or the atoms near it can rearrange, but the best such structure that was found misses being stable by 0.51 eV where it comes nearest: it has 1 Te at 1.70 Å, and one Te atom has moved 0.8 Å towards it."]}, "run_times": {"this_property": ["Our DFT code, r²SCAN single point, 2 runs (8 atoms): 10 s (36 k-points) and 34 s (144 k-points) on 4 vCPUs (Intel Xeon).", "Our DFT code, r²SCAN single point with band energies (8 atoms, 100 k-points, bands at 147 k-points): 38 s on 16 vCPUs (Intel Xeon).", "Our DFT code, r²SCAN single point with band energies, 3 runs (8 atoms, 100 k-points): from 17 s (bands at 15 k-points) to 20 s (bands at 20 k-points) on 4 vCPUs, summing to 56 s.", "Our DFT code, HSE06 single point with band energies, 2 runs (8 atoms, 75 k-points): 3.3 min (bands at 5 k-points) and 3.8 min (bands at 4 k-points) on 16 vCPUs (AMD EPYC).", "Our DFT code, HSE06 single point (8 atoms, 75 k-points): 2.4 min on 16 vCPUs (AMD EPYC).", "Our DFT code, r²SCAN single point with band energies (8 atoms, 75 k-points, bands at 4 k-points): 21 s on 4 vCPUs (AMD EPYC).", "Our DFT code, r²SCAN DFPT permittivity and Born charges with their ground state (8 atoms, 32 k-points): 2.2 min on 16 vCPUs (AMD EPYC).", "Our DFT code, r²SCAN DFPT Γ-point phonons with their ground state (8 atoms, 32 k-points): 12 min on 16 vCPUs (AMD EPYC).", "pydefect, finite-size charge corrections, 12 runs: 1 to 2 s each on 4 vCPUs (Intel Xeon), summing to 22 s.", "Its runs, timed or not, include those on the perfect crystal, and any on an element, but not those behind its hull of competing phases."]}}